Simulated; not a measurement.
{"reaction": "Zr(iPr)(OMe)3 → ZrH(OMe)3 + propene", "what": "β-Hydride elimination from iPr in isopropyltrimethoxozirconium, in the gas", "ligands": {"iPr": "isopropyl", "OMe": "methoxo"}, "about": "Each species is calculated as one uncharged molecule in vacuum, in its lowest form found, whatever its form in a real solid, liquid or vapour. Molecules are chosen to fill series, and some have never been made.", "series": ["β-Hydride elimination from iPr in M(iPr)(OMe)3, in the gas", "β-Hydride elimination from X in Zr(OMe)3X, in the gas", "β-Hydride elimination from iPr in Zr(iPr)Z3, in the gas"], "method": {"program": "The DFT code, in Gaussian basis sets, with all electrons and scalar relativity (X2C).", "structures": "Shapes, conformers and spins were searched with the learned potential OrbMol-v2. The lowest few of each spin were then relaxed in PBE0-D3(BJ), which also gave the harmonic vibrations. That used x2c-TZVPPall on C and H, and the energies' basis on other atoms.", "energies": "Single points on those structures, each with a search for lower electronic states, in x2c-TZVPPall (quadruple zeta from K on) with added diffuse functions, and with no counterpoise correction. Open shells are unrestricted, and so is a singlet where that lowers it. Each species has the spin that is lowest in ωB97M-V, which is the main method. ωB97M(2) is a double hybrid.", "CCSD(T)": "On restricted Hartree–Fock orbitals, in x2c-TZVPPall, plus MP2's change on going to x2c-QZVPPall with added diffuse functions. Hf to Hg instead have cc-pwCVTZ-PP and cc-pwCVQZ-PP, with core potentials. The valence is correlated, with any shells just under it, and the rest is frozen. It isn't extrapolated to a complete basis.", "thermal_terms": "An ideal gas at 1 bar, of rigid rotors with PBE0-D3(BJ)'s unscaled harmonic vibrations. The entropy of modes under about 100 cm⁻¹ is damped by Grimme's formula. Only one conformer counts, so entropies and free energies of floppy molecules are rough. All the methods share these terms, and the spin–orbit shift.", "charges_and_bond_orders": "Intrinsic charges and spin populations come from the DFT code's own form of intrinsic atomic orbitals, and bond orders are Wiberg–Mayer indices in similar orbitals.", "spin_orbit_coupling": "Its shift is that of self-consistent two-component PBE0, in a triple-zeta basis with spin–orbit core potentials on heavy atoms. A light degenerate radical has its first-order lowering instead, and a free F, Cl or Br atom has its hydride's shift plus that lowering (an atom's from the DFT code's built-in PBE atom)."}, "check_against_measurements": "This kind of step is unchecked, as the check had no such case. On 16 measured enthalpies of reductive elimination (of H2, CH4, SiH4 or a halogen, mostly from groups 13 and 14), ωB97M-V is off by a mean of 11 kJ/mol (3.7%), and passes the marks that were set beforehand.", "check_of_the_search": "Of 139 random reactions that were searched again, with 2.5 times the effort and other random starts, 0 of 263 species and 2 of 32 saddles came out over 4 kJ/mol lower. The largest fall in a barrier was 41 kJ/mol (13%). The reaction enthalpies moved by a mean of 0.1 kJ/mol (0.04%). That leaves out 1 whose repeat hadn't ended.", "products_less_reactants": {"enthalpy_at_298_K_kJ_per_mol": {"ωB97M-V": 97.2, "PBE0-D3(BJ)": 112.4, "r²SCAN-D4": 107.0, "ωB97M(2)": 100.3, "CCSD(T)": 99.9}, "agreement": "The 5 values agree on its sign. They span 15 kJ/mol, or 16% of ωB97M-V's.", "its_parts_kJ_per_mol": {"ωB97M-V electronic energy": 112.7, "spin–orbit shift": 0.0, "PBE0-D3(BJ) zero-point energy": -14.9, "heating to 298 K": -0.6}, "PBE0-D3(BJ)_entropy_at_298_K_J_per_mol_K": 158, "ωB97M-V_Gibbs_energy_at_1_bar_kJ_per_mol": {"298 K": 50, "500 K": 16, "700 K": -19}, "D3(BJ)_dispersion's_part_of_PBE0's_value_kJ_per_mol": 14.9}, "barrier": {"path": "One step, in the reactant's spin, in which a hydrogen moves from the ligand's β carbon to the centre, through a four-membered ring. No other mechanism was searched, and one may be faster.", "search": "It's the lowest found in 40 tries with the learned potential OrbMol-v2, refined in PBE0-D3(BJ). Only the potential's own saddle, which lies close by, was followed downhill to both sides.", "check_against_measurements": "This reaction counts as unchecked, as the check had too few cases like it. A check on 9 measured activation energies (of β-hydride elimination from alkyls of B, Al and Ga, and of the decay of SiH4, Si2H6 and GeH4) missed its marks, as only 5 gave a saddle in PBE0. With ωB97M-V added for such saddles, 9 of the same cases give one, and ωB97M-V is off by a mean of 10 kJ/mol (6.3%), and most on Si2H6, whose saddle lies under its products. Its changes between like molecules are 83% off, and too few are clear for a verdict.", "from_the_separate_reactants_to_the_saddle_without_tunnelling": {"enthalpy_at_298_K_kJ_per_mol": {"ωB97M-V": 132.6, "PBE0-D3(BJ)": 132.6, "r²SCAN-D4": 122.7, "ωB97M(2)": 136.3, "CCSD(T)": 135.5}, "agreement": "The 5 values agree on its sign. They span 14 kJ/mol, or 10% of ωB97M-V's.", "its_parts_kJ_per_mol": {"ωB97M-V electronic energy": 145.9, "spin–orbit shift": 0.0, "PBE0-D3(BJ) zero-point energy": -10.5, "heating to 298 K": -2.8}, "PBE0-D3(BJ)_entropy_at_298_K_J_per_mol_K": -18, "ωB97M-V_Gibbs_energy_at_1_bar_kJ_per_mol": {"298 K": 138, "500 K": 141, "700 K": 143}, "D3(BJ)_dispersion's_part_of_PBE0's_value_kJ_per_mol": -3.2}, "saddle_in_PBE0-D3(BJ)": {"imaginary_wavenumber_cm⁻¹": 382, "breaking": [{"bond": "C–H", "length_Å": 1.759, "order": 0.28}, {"bond": "Zr–C", "length_Å": 2.534, "order": 0.3}], "forming": [{"bond": "Zr–H", "length_Å": 1.915, "order": 0.51}], "moving_hydrogen's_intrinsic_charge_e": -0.23, "centre's_intrinsic_charge_e": 1.47, "atoms_Å": "Zr 0.000 0.000 0.000; C 2.332 1.925 1.094; C 1.697 0.727 1.737; C 0.554 0.771 2.493; H 3.232 2.221 1.643; H 1.651 2.778 1.083; H 2.642 1.735 0.062; H 2.299 -0.176 1.783; H 0.328 -0.018 3.199; H 0.062 1.715 2.697; H -0.914 0.278 1.660; C -2.772 -1.677 -0.405; O -1.539 -1.055 -0.505; H -3.497 -1.215 -1.084; H -2.693 -2.739 -0.668; H -3.170 -1.606 0.614; C 2.658 -1.865 -0.519; O 1.478 -1.147 -0.554; H 3.259 -1.619 0.368; H 3.271 -1.652 -1.402; H 2.461 -2.943 -0.499; C -0.063 2.730 -1.822; O -0.110 1.685 -0.912; H 0.810 3.366 -1.635; H 0.004 2.355 -2.848; H -0.961 3.350 -1.743"}}, "rates": {"method": "Transition-state theory for this one path, with no tunnelling or recrossing. It's capped where the step or its reverse would outrun the collisions of hard spheres 5 Å across. It's the forward rate alone, in the high-pressure limit, so a small molecule at a reactor's pressure can be far slower, and a surface far faster. The rates aren't checked against measurements, and an error of 10 kJ/mol changes one 8-fold at 300 °C. The methods share their entropies, whose error can be tenfold too, and isn't in the spread.", "200 °C": {"log10_of_the_rate_per_s": {"ωB97M-V": -2.5, "PBE0-D3(BJ)": -2.5, "r²SCAN-D4": -1.4, "ωB97M(2)": -2.9, "CCSD(T)": -2.8}, "spread_across_methods_in_powers_of_ten": 1.5, "in_ωB97M-V": {"set_by": "the saddle", "ΔH_kJ_per_mol": 132, "log10_of_the_prefactor_of_exp(−ΔH/RT)_per_s": 12.1}}, "300 °C": {"log10_of_the_rate_per_s": {"ωB97M-V": 0.2, "PBE0-D3(BJ)": 0.2, "r²SCAN-D4": 1.1, "ωB97M(2)": -0.2, "CCSD(T)": -0.1}, "spread_across_methods_in_powers_of_ten": 1.2, "in_ωB97M-V": {"set_by": "the saddle", "ΔH_kJ_per_mol": 132, "log10_of_the_prefactor_of_exp(−ΔH/RT)_per_s": 12.2}}, "400 °C": {"log10_of_the_rate_per_s": {"ωB97M-V": 2.1, "PBE0-D3(BJ)": 2.1, "r²SCAN-D4": 2.8, "ωB97M(2)": 1.8, "CCSD(T)": 1.8}, "spread_across_methods_in_powers_of_ten": 1.1, "in_ωB97M-V": {"set_by": "the saddle", "ΔH_kJ_per_mol": 132, "log10_of_the_prefactor_of_exp(−ΔH/RT)_per_s": 12.3}}}, "species": [{"species": "Zr(iPr)(OMe)3", "name": "isopropyltrimethoxozirconium", "formula": "C6H16O3Zr", "spin": "singlet", "starts_relaxed": {"by the learned potential": 32, "by DFT, until clearly higher": 2}, "in_PBE0-D3(BJ)": {"bonds_to_the_centre": [{"ligand": "iPr", "count": 1, "distances_Å": {"Zr–C": 2.244}, "bond_order": 0.8, "relaxed_force_constant_N_per_m": 170, "ligand's_intrinsic_charge_e": -0.38}, {"ligand": "OMe", "count": 3, "distances_Å": {"Zr–O": 1.924}, "bond_order": 0.98, "relaxed_force_constant_N_per_m": 372, "ligand's_intrinsic_charge_e": -0.38}], "angles_degrees": {"C–Zr–O": [103, 104, 105], "O–Zr–O": [114]}, "centre's_charge_e": {"intrinsic": 1.53, "Bader": 2.5}, "dipole_moment_D": 1.81, "highest_filled_level_eV": -6.06, "orbital_gap_eV": 5.72, "zero_point_energy_kJ_per_mol": 565.8, "entropy_at_298_K_J_per_mol_K": 571, "strongest_harmonic_infrared_bands_[cm⁻¹,km/mol]": [[529, 244], [1208, 1326], [2991, 205], [3005, 352], [3072, 220]], "atoms_Å": "Zr 0.000 0.000 0.000; C 1.838 1.427 2.089; C 0.541 0.627 2.086; C -0.602 1.409 2.722; H 2.122 1.743 3.102; H 1.745 2.341 1.492; H 2.677 0.857 1.682; H 0.696 -0.301 2.655; H -0.362 1.724 3.747; H -0.824 2.322 2.159; H -1.525 0.825 2.772; C -2.764 -1.800 0.212; O -1.605 -1.039 0.210; H -3.506 -1.388 -0.480; H -2.555 -2.833 -0.085; H -3.208 -1.818 1.213; C 2.536 -1.757 -1.184; O 1.517 -1.016 -0.604; H 3.336 -1.938 -0.459; H 2.966 -1.228 -2.040; H 2.166 -2.728 -1.531; C -0.464 2.797 -1.700; O -0.250 1.671 -0.920; H 0.231 2.826 -2.545; H -1.485 2.811 -2.096; H -0.318 3.706 -1.108"}}, {"species": "ZrH(OMe)3", "name": "hydridotrimethoxozirconium", "formula": "C3H10O3Zr", "spin": "singlet", "starts_relaxed": {"by the learned potential": 32, "by DFT, until clearly higher": 1}, "in_PBE0-D3(BJ)": {"bonds_to_the_centre": [{"ligand": "H", "count": 1, "distances_Å": {"Zr–H": 1.874}, "bond_order": 0.83, "relaxed_force_constant_N_per_m": 151, "ligand's_intrinsic_charge_e": -0.36}, {"ligand": "OMe", "count": 3, "distances_Å": {"Zr–O": 1.913}, "bond_order": 1.01, "relaxed_force_constant_N_per_m": 387, "ligand's_intrinsic_charge_e": -0.37}], "angles_degrees": {"H–Zr–O": [106], "O–Zr–O": [113]}, "centre's_charge_e": {"intrinsic": 1.47, "Bader": 2.5}, "dipole_moment_D": 2.9, "highest_filled_level_eV": -7.35, "orbital_gap_eV": 7.01, "zero_point_energy_kJ_per_mol": 341.6, "entropy_at_298_K_J_per_mol_K": 464, "strongest_harmonic_infrared_bands_[cm⁻¹,km/mol]": [[582, 430], [1206, 1340], [1632, 380], [3012, 315], [3082, 199]], "atoms_Å": "Zr 0.000 0.000 0.000; H -0.696 -1.569 -0.754; C 2.062 -0.812 2.438; O 1.179 -0.575 1.393; H 1.686 -0.382 3.371; H 2.193 -1.888 2.585; H 3.043 -0.373 2.226; C -2.488 1.809 1.182; O -1.511 0.974 0.655; H -2.536 2.751 0.626; H -2.279 2.038 2.232; H -3.468 1.327 1.125; C 1.611 1.687 -2.327; O 0.908 0.903 -1.421; H 1.586 1.231 -3.321; H 1.172 2.687 -2.398; H 2.657 1.790 -2.023"}}, {"species": "propene", "name": "propene", "formula": "C3H6", "smiles": "C=CC", "spin": "singlet"}], "run_times": ["search over shapes, conformers and spins, with the learned potential OrbMol-v2, 3 runs (9 to 26 atoms): 18 to 279 s each on 4 vCPUs (AMD EPYC).", "PBE0-D3(BJ) relaxations and vibrations, in the DFT code (26 atoms): 226 s on 16 vCPUs (AMD EPYC).", "single points in four functionals, with PBE0's charges and bond orders, in the DFT code, 2 runs (26 atoms): 105 to 114 s each on 16 vCPUs (AMD EPYC).", "PBE0-D3(BJ) relaxations and vibrations, in the DFT code (17 atoms): 176 s on 8 vCPUs (AMD EPYC).", "single points in four functionals, with PBE0's charges and bond orders, in the DFT code (17 atoms): 104 s on 8 vCPUs (AMD EPYC).", "PBE0-D3(BJ) relaxations and vibrations, in the DFT code (9 atoms): 12 s on 4 vCPUs (AMD EPYC).", "single points in four functionals, with PBE0's charges and bond orders, in the DFT code (9 atoms): 27 s on 4 vCPUs (AMD EPYC).", "PBE0 single points without and with spin–orbit coupling, in the DFT code, 2 runs (26 atoms): 24 to 26 s each on 8 vCPUs (AMD EPYC).", "CCSD(T) in a triple-zeta basis, and MP2 in a quadruple-zeta one, in the DFT code, 2 runs (26 atoms): 34 to 38 s each on one H200.", "PBE0 single points without and with spin–orbit coupling, in the DFT code, 2 runs (9 to 17 atoms): 4 to 13 s each on 4 vCPUs (AMD EPYC).", "CCSD(T) in a triple-zeta basis, and MP2 in a quadruple-zeta one, in the DFT code (17 atoms): 329 s on 16 vCPUs (AMD EPYC).", "CCSD(T) in a triple-zeta basis, and MP2 in a quadruple-zeta one, in the DFT code (9 atoms): 7 s on 8 vCPUs (AMD EPYC).", "search for the saddle point, with the learned potential OrbMol-v2 (26 atoms): 821 s on 4 vCPUs (AMD EPYC).", "PBE0-D3(BJ) saddle search and vibrations, in the DFT code (26 atoms): 178 s on 16 vCPUs (Intel Xeon)."]}